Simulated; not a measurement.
{"formula": "Sr2Pd2Al", "space_group": "Fdd2", "property": "a calculation that gave no result", "of": {"calculation": "a search for hops in a learned potential", "settings": {"ion": "Pd", "by": "vacancy"}}, "method": {"name": "a search for hops in a learned potential, for the crystal as relaxed in r²SCAN", "program": "UPET 0.3.1, and the DFT code"}, "structure": {"cell": {"a": 10.397, "b": 15.699, "c": 6.044}, "sites": [["Sr", "16b", 0.082, 0.2008, 0], ["Pd", "16b", 0.0899, 0.1284, 0.4914], ["Al", "8a", 0, 0, 0.2781]], "relaxed_in": "r²SCAN", "starting_structure": "a measured one from the Crystallography Open Database"}, "ground_state": {"method": "r²SCAN", "program": "dft", "energy_above_hull_meV_per_atom": 0, "magnetic_order": "none"}, "notes_on_the_results": {"notes": ["No barrier is given for Pd by vacancies, since the lowest path that was found between Pd's own sites needs a hop of 3.01 Å, while Al's lie 2.54 Å from them, so that a cycle of jumps through those, which isn't tried, may be lower. So DFT had no sound path to calculate. The search ran in the learned potential PET-MAD, in a supercell of 50 atoms that repeats every 9.4 Å, with the crystal's lattice held. The vacancy and its saddles were then relaxed again in a cell of 300 atoms (19.9 Å), whose energies are given. Energies are counted from the vacancy's lowest form. The lowest hops are one of 3.01 Å along ⟨101⟩, with its saddle at 0.85 eV; one of 5.07 Å in the ab plane, at 1.99 eV in the smaller cell; one of 5.22 Å, at 2.03 eV; one of 6.04 Å, at 2.03 eV; one of 6.14 Å, at 2.13 eV. A saddle that is given only for the smaller cell couldn't be followed into the larger. Of 11 candidate hops, all were followed to a saddle. As the potential relaxes them, without DFT, the hops that it followed to a saddle cross the crystal along ⟨101⟩ at 0.85 eV, which fails a check and may be far off. That figure doesn't count as a value. Every barrier, place, length and energy here, but the perfect crystal's, comes from structures that the learned potential relaxed and DFT didn't. Within one search, any second potential only recalculates the energies, with no atom moved, and its figures aren't given here."]}, "run_times": {"this_calculation": ["The learned potential PET-MAD, relaxations and nudged elastic bands for a vacancy's hops, then single points of the smaller cell in PET-OMat (49 atoms, at least 11 paths, minima and saddles relaxed again with 299 atoms): 27 min on 16 vCPUs (AMD EPYC)."]}}